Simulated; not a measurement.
{"molecule": "Fe(CO)", "what": "The cross section and rate for the ionisation of carbonyliron by electrons, with its polarisability, in the gas", "formula": "CFeO", "ligands": {"CO": "carbonyl"}, "about": "Each species is calculated as one molecule in vacuum, in its lowest form found. Molecules are chosen to fill series, and some have never been made.", "series": ["The ions of M(CO), in the gas", "The ions of FeL (L neutral), in the gas", "The ions of FeHₙ(CO), in the gas", "The ions of FeFₙ(CO), in the gas", "The ions of FeClₙ(CO), in the gas", "The ions of FeBrₙ(CO), in the gas", "The ions of FeIₙ(CO), in the gas", "The ions of Fe(CO)ₙ, in the gas", "The ions of Fe(CO)(NO)ₙ, in the gas"], "method": {"structure": "The lowest form found of the neutral, a quintet, from starts that the learned potential OrbMol-v2 proposed. It was relaxed in ωB97X-D3(BJ), in PySCF.", "cross_section": "The binary-encounter-Bethe (BEB) model of Kim and Rudd (Phys. Rev. A 50, 3954), a formula with no fitted constant, on the binding and kinetic energies of Hartree–Fock orbitals from PySCF 2.15.1. Those are in def2-TZVP. The level with the largest share (98%) of the orbital that ωB97X-D3(BJ)'s ion lacks is moved to ωB97M-V's vertical ionisation energy, as is any that lies above that, and the others keep Hartree–Fock's energies, which are often too deep. The rates depend strongly on those levels, so they're rougher than the peak. It's the total over all the ions that a collision gives, but leaves out excitation followed by autoionisation. Orbitals of like energies are listed together. Atoms beyond Ne have that basis uncontracted, and SBKJC core potentials, after Huo and Kim (Chem. Phys. Lett. 319, 576). Ionisation from those cores is left out.", "on_G₀W₀'s_levels": "The same sum, on ωB97X-D3(BJ)'s orbitals in that basis, with their binding energies from PySCF's G₀W₀ (density-fitted, by analytic continuation), and with no level moved. Each estimates a band of the photoelectron spectrum, without spin–orbit coupling, though beyond about 20 eV a real band often breaks up into satellites. Levels that DFT puts deeper than 40 eV only keep DFT's energies, and are marked so. A level's make-up is Löwdin's, in the free atoms' orbitals. Each spin has levels of its own, which only roughly stand for the ion's multiplets.", "dipole_and_polarisability": "ωB97M-V without its VV10 term, in PySCF, with all electrons in x2c-TZVPPall and diffuse functions. The polarisability is the electronic part alone, from the dipole in small static fields."}, "checks_against_measurements": ["On 1 measured peak cross section of a transition metal's compound, BEB on Hartree–Fock's levels is off by 0.30 Å² (2.0%), but that is too few to judge. BEB on G₀W₀'s levels is off by 9.7%.", "The rates, and the cross sections away from the peak, aren't checked.", "On 23 measured first photoelectron bands of transition metals' compounds (mostly closed shells), G₀W₀ is off by a mean of 0.25 eV (2.6%) and at most 0.7 eV, which passes the limit of 5% that was set beforehand. Their deeper levels aren't checked.", "On 16 measured polarisabilities (of hydrides, halides, three metallocenes and OsO4), ωB97M-V is off by a mean of 0.31 Å³ (3.6%), which passes the limit of 6% that was set beforehand, as do its trends. It had no case like this one, so this counts as unchecked."], "doubts": ["Some of these results are doubtful; see the notes after them."], "vertical_ionisation_energy_eV": {"ωB97M-V": 6.32, "PBE0-D3(BJ)": 6.69, "r²SCAN-D4": 6.99, "B2GP-PLYP-D3(BJ)": 6.58, "CCSD(T)": 6.65}, "Hartree–Fock_orbitals_[binding_eV,kinetic_eV,electrons]": [[7.1, 14.0, 1, "moved to the ionisation energy"], [8.1, 109.9, 2], [14.5, 108.5, 1], [15.7, 87.1, 2], [17.0, 157.1, 2], [17.2, 47.1, 1], [17.6, 55.5, 2], [18.0, 198.5, 2], [18.7, 124.4, 1], [21.1, 73.6, 1], [21.7, 67.6, 1], [40.3, 77.6, 2], [68.3, 102.5, 3], [80.4, 105.3, 3], [109.7, 55.7, 1], [119.9, 56.8, 1], [308.6, 436.2, 2], [561.3, 794.4, 2]], "BEB_cross_section_Å²": {"8 eV": 0.549, "10 eV": 1.29, "12 eV": 1.89, "15 eV": 2.56, "20 eV": 3.55, "30 eV": 5.12, "50 eV": 6.38, "70 eV": 6.69, "100 eV": 6.63, "200 eV": 5.64, "500 eV": 3.61, "1000 eV": 2.29}, "its_peak": {"eV": 78, "Å²": 6.71}, "BEB_rate_coefficient_for_Maxwellian_electrons_m³_per_s": {"kT = 2 eV": {"value": 1.4e-15, "with_the_methods'_highest_and_lowest_ionisation_energies": [8.9e-16, 1.4e-15]}, "kT = 3 eV": {"value": 5.4e-15, "with_the_methods'_highest_and_lowest_ionisation_energies": [4e-15, 5.4e-15]}, "kT = 5 eV": {"value": 1.9e-14, "with_the_methods'_highest_and_lowest_ionisation_energies": [1.5e-14, 1.9e-14]}, "kT = 10 eV": {"value": 6.3e-14, "with_the_methods'_highest_and_lowest_ionisation_energies": [5.5e-14, 6.3e-14]}}, "on_G₀W₀'s_levels": {"G₀W₀_levels_[binding_eV,kinetic_eV,electrons,make-up]": [[6.6, 20.6, 1, "73% Fe 4s"], [7.7, 144.4, 2, "81% Fe 3d"], [10.2, 158.9, 1, "77% Fe 3d"], [10.2, 178.8, 2, "95% Fe 3d"], [11.6, 192.7, 2, "100% Fe 3d"], [15.6, 50.5, 1, "31% C 2s, 29% C 2p"], [15.7, 65.9, 1, "24% C 2p, 24% O 2p"], [16.1, 54.7, 4, "67% O 2p, 30% C 2p"], [19.2, 69.0, 2, "50% O 2p, 22% C 2s"], [35.1, 78.8, 2, "58% O 2s"], [60.7, 102.5, 3, "100% Fe 3p", "DFT's"], [65.3, 104.0, 3, "100% Fe 3p", "DFT's"], [96.1, 55.6, 1, "99% Fe 3s", "DFT's"], [100.5, 56.2, 1, "99% Fe 3s", "DFT's"], [282.8, 435.4, 2, "100% C 1s", "DFT's"], [525.3, 793.7, 2, "100% O 1s", "DFT's"]], "BEB_cross_section_Å²": {"8 eV": 0.371, "10 eV": 0.974, "12 eV": 1.58, "15 eV": 2.38, "20 eV": 3.71, "30 eV": 5.64, "50 eV": 7.23, "70 eV": 7.68, "100 eV": 7.71, "200 eV": 6.65, "500 eV": 4.31, "1000 eV": 2.74}, "its_peak": {"eV": 84, "Å²": 7.75}, "BEB_rate_coefficient_for_Maxwellian_electrons_m³_per_s": {"kT = 2 eV": 1e-15, "kT = 3 eV": 4.6e-15, "kT = 5 eV": 1.8e-14, "kT = 10 eV": 6.6e-14}, "agreement": "Its first level, at 6.56 eV, is 4% above ωB97M-V's vertical ionisation energy. Its peak is 16% above that on Hartree–Fock's levels, and its rate at kT = 3 eV is 15% below theirs."}, "in_ωB97M-V": {"dipole_moment_D": 0.58, "mean_polarisability_Å³": 11.9}, "atoms_in_ωB97X-D3(BJ)_Å": "Fe 0.000 0.000 0.000; C -1.092 -1.504 -0.326; O -1.751 -2.414 -0.526", "notes_on_the_results": {"doubts": ["The methods disagree on the spin of Fe(CO): the triplet is lower in ωB97M-V, by up to 0.18 eV. The relaxed Fe(CO) is taken as the quintet in every method.", "The methods disagree on the spin of Fe(CO): in CCSD(T) the triplet, at the anion's structure, is 0.06 eV below the relaxed quintet that is given, in electronic energy."]}, "run_times": ["ωB97X-D3(BJ) relaxations of a neutral species, with its vibrations, and its single points in four functionals and with spin–orbit coupling, and its ions at that structure, its Hartree–Fock orbitals and its dipole in small fields, in PySCF (3 atoms): 731 s on 4 vCPUs (AMD EPYC).", "ωB97X-D3(BJ) single points of a neutral and its cation, with the neutral's Hartree–Fock orbitals and G0W0 levels, in PySCF (3 atoms): 22 s on 4 vCPUs (AMD EPYC)."]}